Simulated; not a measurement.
{"material": "amorphous SiZrO₄ on InP", "family": "amorphous insulators on silicon, germanium and other cubic channels", "design": {"channel": "InP", "host": "Si", "guest": "Zr", "share": 0.5, "nitrogen": 0}, "what": "one periodic stack of amorphous SiZrO₄ and InP(001), with two interfaces", "formula": "In48Zr25O112P40Si25", "method": "A stack is periodic, with two abrupt interfaces on InP(001), and has no native oxide, interlayer, hydrogen or fixed charge. Both of the channel's faces end in In. The insulator has just enough extra anions to take the electrons of the faces' cut bonds. The insulator was melted and quenched between the faces by the learned potential PET-MAD, with every mass set to 25 u, under restraints that keep the channel whole, its back bonds free of anions, the anions apart and the film unpolarised. Then r²SCAN relaxed it for up to about eight steps at one k-point, with the channel's inner planes held, and lined up the two sides by the potentials at their atoms. The insulator's edges are medians over 6 cells of the glass alone, which PET-MAD quenched and r²SCAN relaxed. They are from PBE0 with 1/ε∞ of exact exchange, in one snapshot of PET-MAD's zero-point and 300 K vibrations. The channel's edges are HSE06's at r²SCAN's lattice, with the valence edge raised as spin–orbit coupling raises r²SCAN's. The code is our DFT code, but for the channel's lattice and spin–orbit shift and the glass's ε∞, which are VASP's.", "check_against_measurements": {"summary": "This method failed its check, against internal photoemission from one group on 12 channels and photoemission from seven groups on silicon. Between channels, a change in the insulator's conduction edge over the channel's valence edge was 0.68 eV off (root mean square), where 0.5 was allowed and predicting no change gives 0.70. A change of insulator was 0.69 eV off for electrons, against 0.64, and 0.87 for holes, against 0.92. Without silica, both were about twice as far off as predicting no change. Against internal photoemission, the conduction edges of insulators other than silica lay 0.5 eV too low on silicon, on average, and 0.5 eV too high on germanium. Barriers for holes were 0.7 eV too high on average, and Al₂O₃'s and HfO₂'s on silicon 0.9 to 2.3 eV too high. Nine of the alloy channels weren't compared, SiGe among them. The channel's gap, which the barrier for electrons subtracts, is unchecked, as are the density, the permittivity and the bonds.", "properties": {}}, "caveats": ["The potential feels no long-range field, and it sets where the ions near the interface end up, and so the interface's dipole. Melting eight pairs again in r²SCAN moved their mean barriers by up to 0.7 eV, and the standard errors leave that out.", "A stack has a gap if r²SCAN gives it over 0.3 eV at its one k-point. The others are averaged in, and the mean is unsound if they are the majority.", "By our own rule, a cell is partly crystallised if its cations' strongest Bragg peak is over half a perfect crystal's. Glassy ones have 0.15 to 0.4 of it, and some lie between.", "The hybrid's gaps of these glasses can miss those of real films by about 2 eV either way. Silica's is 9.9 eV against a measured 8.9 (Afanas'ev and Stesmans, 2000)."], "this_stack": {"electron_barrier_ev": 2.761, "hole_barrier_ev": 3.219, "r2scan_gap_at_one_k_point_ev": 1.771}, "mean_of_all_stacks": {"electron_barrier_ev": 2.894, "hole_barrier_ev": 3.085, "percent_with_a_gap": 100.0}, "partly_crystallised": false, "strongest_bragg_peak_of_the_cations": 0.148, "mean_atom_of_the_channel_faces": {"bonds_to_insulator_anions": 2.438, "bonds_to_insulator_cations": 0.188, "bonds_along_the_face": 0.0, "share_with_under_four_bonds": 0.0}, "largest_force_left_ev_angstrom": 0.34, "quench_ps": 13.8, "structure_from_learned_potential": {"lattice_angstrom": [[11.81, 0.0, 0.0], [0.0, 11.81, 0.0], [0.0, 0.0, 33.246]], "sites_fractional": [["In", 0.0256, 0.0375, 0.4446], ["In", 0.2191, 0.2996, 0.454], ["In", 0.9989, 0.5098, 0.4466], ["In", 0.241, 0.7286, 0.44], ["In", 0.5191, 0.0463, 0.4443], ["In", 0.7592, 0.2802, 0.4481], ["In", 0.5355, 0.5228, 0.4456], ["In", 0.765, 0.7768, 0.4296], ["P", 0.1185, 0.3901, 0.3967], ["P", 0.371, 0.1568, 0.4053], ["P", 0.1357, 0.886, 0.4037], ["P", 0.3899, 0.624, 0.4002], ["P", 0.6307, 0.3797, 0.3978], ["P", 0.8802, 0.1409, 0.4027], ["P", 0.6202, 0.8998, 0.3978], ["P", 0.8943, 0.6389, 0.3957], ["In", 0.0041, 0.2544, 0.3543], ["In", 0.2647, 0.0149, 0.3586], ["In", 0.0144, 0.7645, 0.3539], ["In", 0.2572, 0.5034, 0.3552], ["In", 0.5015, 0.2542, 0.3558], ["In", 0.7587, 0.0114, 0.3553], ["In", 0.5065, 0.7581, 0.3551], ["In", 0.7596, 0.5085, 0.356], ["P", 0.125, 0.125, 0.3108], ["P", 0.375, 0.375, 0.3108], ["P", 0.125, 0.625, 0.3108], ["P", 0.375, 0.875, 0.3108], ["P", 0.625, 0.125, 0.3108], ["P", 0.875, 0.375, 0.3108], ["P", 0.625, 0.625, 0.3108], ["P", 0.875, 0.875, 0.3108], ["In", 0.0, 0.0, 0.2664], ["In", 0.25, 0.25, 0.2664], ["In", 0.0, 0.5, 0.2664], ["In", 0.25, 0.75, 0.2664], ["In", 0.5, 0.0, 0.2664], ["In", 0.75, 0.25, 0.2664], ["In", 0.5, 0.5, 0.2664], ["In", 0.75, 0.75, 0.2664], ["P", 0.125, 0.375, 0.222], ["P", 0.375, 0.125, 0.222], ["P", 0.125, 0.875, 0.222], ["P", 0.375, 0.625, 0.222], ["P", 0.625, 0.375, 0.222], ["P", 0.875, 0.125, 0.222], ["P", 0.625, 0.875, 0.222], ["P", 0.875, 0.625, 0.222], ["In", 0.0, 0.25, 0.1776], ["In", 0.25, 0.0, 0.1776], ["In", 0.0, 0.75, 0.1776], ["In", 0.25, 0.5, 0.1776], ["In", 0.5, 0.25, 0.1776], ["In", 0.75, 0.0, 0.1776], ["In", 0.5, 0.75, 0.1776], ["In", 0.75, 0.5, 0.1776], ["P", 0.125, 0.125, 0.1332], ["P", 0.375, 0.375, 0.1332], ["P", 0.125, 0.625, 0.1332], ["P", 0.375, 0.875, 0.1332], ["P", 0.625, 0.125, 0.1332], ["P", 0.875, 0.375, 0.1332], ["P", 0.625, 0.625, 0.1332], ["P", 0.875, 0.875, 0.1332], ["In", 0.0086, 0.99, 0.0875], ["In", 0.2552, 0.2446, 0.091], ["In", 0.0033, 0.4941, 0.0888], ["In", 0.2534, 0.7471, 0.0887], ["In", 0.5084, 0.9936, 0.0903], ["In", 0.7547, 0.2491, 0.0861], ["In", 0.5054, 0.4992, 0.0902], ["In", 0.7605, 0.7373, 0.0868], ["P", 0.1391, 0.3727, 0.0467], ["P", 0.3802, 0.1177, 0.0486], ["P", 0.1311, 0.8626, 0.0401], ["P", 0.3852, 0.6278, 0.0449], ["P", 0.6367, 0.3898, 0.0468], ["P", 0.8954, 0.1202, 0.0415], ["P", 0.6318, 0.8677, 0.0449], ["P", 0.8835, 0.608, 0.0395], ["In", 0.0438, 0.2299, 0.9997], ["In", 0.2633, 0.9955, 0.0017], ["In", 0.0404, 0.6984, 0.9975], ["In", 0.2812, 0.4804, 0.0025], ["In", 0.5021, 0.2571, 0.0118], ["In", 0.7511, 0.9991, 0.0035], ["In", 0.4824, 0.7758, 0.0002], ["In", 0.7835, 0.4772, 0.986], ["O", 0.5259, 0.8646, 0.5606], ["O", 0.0473, 0.8332, 0.8182], ["O", 0.6835, 0.9479, 0.6161], ["Zr", 0.9161, 0.6559, 0.6562], ["O", 0.0797, 0.5999, 0.5442], ["Si", 0.14, 0.2952, 0.5783], ["O", 0.9977, 0.7435, 0.7451], ["O", 0.6645, 0.2015, 0.6544], ["O", 0.6215, 0.9723, 0.7972], ["Si", 0.6285, 0.6593, 0.9272], ["Zr", 0.9387, 0.6787, 0.5561], ["O", 0.6929, 0.2942, 0.8111], ["O", 0.1602, 0.5868, 0.971], ["Si", 0.6817, 0.6537, 0.7123], ["O", 0.551, 0.0848, 0.5756], ["Si", 0.0941, 0.6531, 0.7324], ["O", 0.0971, 0.9452, 0.754], ["O", 0.7721, 0.3849, 0.6236], ["O", 0.3766, 0.5273, 0.5517], ["O", 0.4356, 0.9453, 0.4847], ["O", 0.6745, 0.6431, 0.4546], ["O", 0.0065, 0.061, 0.8797], ["O", 0.8387, 0.5938, 0.602], ["O", 0.2481, 0.6118, 0.6326], ["O", 0.41, 0.2166, 0.6843], ["O", 0.1597, 0.3396, 0.7323], ["O", 0.5459, 0.0818, 0.7282], ["O", 0.4918, 0.4912, 0.8202], ["O", 0.1492, 0.5955, 0.465], ["Si", 0.6996, 0.2297, 0.9614], ["Zr", 0.3335, 0.0861, 0.8529], ["O", 0.1069, 0.0388, 0.5914], ["O", 0.9044, 0.8702, 0.886], ["Zr", 0.3852, 0.3631, 0.5546], ["O", 0.7894, 0.142, 0.765], ["Zr", 0.4868, 0.6558, 0.8335], ["Si", 0.3371, 0.6578, 0.7424], ["O", 0.9905, 0.0445, 0.5085], ["O", 0.2038, 0.5748, 0.8899], ["O", 0.4132, 0.7069, 0.7064], ["O", 0.6741, 0.9631, 0.8739], ["O", 0.4282, 0.744, 0.6295], ["Zr", 0.1242, 0.8623, 0.5868], ["O", 0.8235, 0.6245, 0.5139], ["O", 0.518, 0.8961, 0.6767], ["Zr", 0.5897, 0.0466, 0.6711], ["O", 0.3841, 0.7231, 0.8729], ["O", 0.7365, 0.1487, 0.9252], ["O", 0.3647, 0.5584, 0.9474], ["O", 0.9024, 0.4174, 0.5587], ["O", 0.5379, 0.7589, 0.9406], ["O", 0.2804, 0.4012, 0.4996], ["O", 0.1838, 0.4243, 0.5816], ["Zr", 0.1579, 0.4811, 0.6428], ["O", 0.3345, 0.3808, 0.8987], ["Zr", 0.0209, 0.1164, 0.6392], ["Si", 0.9876, 0.3822, 0.9218], ["O", 0.2439, 0.2241, 0.557], ["Zr", 0.7912, 0.2138, 0.7101], ["Si", 0.5868, 0.9188, 0.8401], ["O", 0.8284, 0.2587, 0.5066], ["O", 0.8286, 0.8018, 0.6544], ["O", 0.184, 0.0287, 0.8221], ["O", 0.184, 0.2367, 0.8712], ["Si", 0.406, 0.3386, 0.6597], ["O", 0.8045, 0.6088, 0.6976], ["O", 0.6122, 0.5468, 0.7339], ["O", 0.6276, 0.4806, 0.4979], ["O", 0.4185, 0.1928, 0.8132], ["Si", 0.6137, 0.9635, 0.5718], ["O", 0.8506, 0.8769, 0.47], ["Si", 0.0038, 0.8577, 0.7727], ["Si", 0.1656, 0.0501, 0.7734], ["O", 0.3936, 0.6877, 0.7846], ["O", 0.9804, 0.4737, 0.6339], ["O", 0.2683, 0.7517, 0.5715], ["O", 0.8033, 0.3016, 0.98], ["O", 0.4241, 0.3286, 0.612], ["O", 0.1011, 0.2622, 0.6229], ["Zr", 0.4961, 0.4362, 0.9232], ["O", 0.6367, 0.5557, 0.9606], ["O", 0.8737, 0.2032, 0.6495], ["Zr", 0.208, 0.4262, 0.8622], ["O", 0.2796, 0.3923, 0.6654], ["O", 0.287, 0.0784, 0.7538], ["O", 0.5041, 0.4177, 0.6804], ["Si", 0.9391, 0.3278, 0.5231], ["O", 0.3231, 0.7151, 0.4962], ["Zr", 0.8699, 0.9301, 0.5233], ["Zr", 0.0041, 0.2263, 0.8564], ["O", 0.9262, 0.2643, 0.9074], ["O", 0.0175, 0.738, 0.6103], ["O", 0.5901, 0.3155, 0.9559], ["Zr", 0.8129, 0.0346, 0.8918], ["Zr", 0.6444, 0.1814, 0.5344], ["O", 0.0845, 0.1412, 0.6937], ["Si", 0.2, 0.4505, 0.7587], ["Si", 0.4932, 0.7609, 0.6719], ["Si", 0.0666, 0.2353, 0.7299], ["O", 0.5034, 0.3382, 0.7539], ["O", 0.5472, 0.3418, 0.8803], ["O", 0.3061, 0.5202, 0.7385], ["O", 0.806, 0.9272, 0.9492], ["Si", 0.8049, 0.2196, 0.8056], ["O", 0.3664, 0.3349, 0.9747], ["O", 0.0851, 0.1635, 0.7719], ["O", 0.8321, 0.1319, 0.8426], ["O", 0.0953, 0.5406, 0.7607], ["O", 0.2421, 0.9436, 0.8882], ["O", 0.6895, 0.7703, 0.7395], ["O", 0.7587, 0.2036, 0.5791], ["Si", 0.8151, 0.8892, 0.6181], ["O", 0.2136, 0.7178, 0.7369], ["O", 0.9408, 0.2825, 0.7233], ["O", 0.0217, 0.379, 0.4891], ["O", 0.182, 0.1337, 0.9732], ["O", 0.7387, 0.0262, 0.6986], ["O", 0.8202, 0.8285, 0.5734], ["O", 0.0117, 0.8305, 0.5378], ["O", 0.5964, 0.7834, 0.8363], ["Zr", 0.724, 0.9328, 0.7525], ["O", 0.6435, 0.1401, 0.9946], ["Si", 0.5789, 0.4164, 0.7214], ["O", 0.2352, 0.9472, 0.5366], ["Si", 0.7406, 0.5514, 0.4851], ["O", 0.0416, 0.4089, 0.8762], ["Si", 0.2466, 0.6219, 0.9328], ["O", 0.7532, 0.7181, 0.9214], ["O", 0.3644, 0.1334, 0.9083], ["Si", 0.856, 0.81, 0.9274], ["O", 0.9187, 0.479, 0.9438], ["O", 0.9666, 0.7613, 0.9481], ["O", 0.9135, 0.9845, 0.6214], ["O", 0.4566, 0.9577, 0.8561], ["O", 0.0681, 0.6088, 0.6866], ["O", 0.5195, 0.2888, 0.532], ["O", 0.8222, 0.4615, 0.4604], ["O", 0.6093, 0.6894, 0.6723], ["O", 0.2498, 0.7578, 0.9352], ["O", 0.0982, 0.3336, 0.9485], ["Zr", 0.3811, 0.8525, 0.5274], ["Zr", 0.2615, 0.245, 0.9323], ["O", 0.7082, 0.996, 0.5366], ["O", 0.6406, 0.1514, 0.4729], ["O", 0.2196, 0.8394, 0.6367], ["Si", 0.7614, 0.2474, 0.6237], ["Si", 0.2956, 0.7343, 0.6201], ["Zr", 0.3749, 0.8491, 0.9099], ["Zr", 0.0811, 0.9189, 0.8671], ["Zr", 0.1487, 0.0909, 0.531], ["Si", 0.8721, 0.4593, 0.6038], ["O", 0.8783, 0.9114, 0.7724], ["O", 0.5695, 0.585, 0.8912], ["O", 0.0343, 0.2481, 0.5491], ["O", 0.162, 0.1402, 0.4725], ["Zr", 0.2336, 0.5693, 0.5218], ["O", 0.3896, 0.9071, 0.9712], ["O", 0.9208, 0.2936, 0.8099], ["O", 0.2323, 0.4121, 0.8037], ["Zr", 0.4221, 0.1783, 0.7437], ["Zr", 0.5338, 0.3336, 0.8213], ["O", 0.6968, 0.3459, 0.7177]]}, "structure_after_r2scan": {"lattice_angstrom": [[11.81, 0.0, 0.0], [0.0, 11.81, 0.0], [0.0, 0.0, 33.246]], "sites_fractional": [["In", 0.002, 0.0175, 0.447], ["In", 0.1709, 0.2993, 0.4623], ["In", 0.9837, 0.508, 0.4471], ["In", 0.2265, 0.7188, 0.4408], ["In", 0.5017, 0.0359, 0.443], ["In", 0.745, 0.2731, 0.447], ["In", 0.5248, 0.5198, 0.4429], ["In", 0.7592, 0.7741, 0.429], ["P", 0.1092, 0.3878, 0.3981], ["P", 0.3591, 0.1533, 0.4052], ["P", 0.1285, 0.8823, 0.4049], ["P", 0.3795, 0.623, 0.3999], ["P", 0.6224, 0.377, 0.3966], ["P", 0.8731, 0.1375, 0.4034], ["P", 0.6138, 0.8964, 0.3977], ["P", 0.8873, 0.6371, 0.395], ["In", 0.0, 0.2496, 0.3551], ["In", 0.2609, 0.011, 0.359], ["In", 0.0118, 0.762, 0.3541], ["In", 0.2516, 0.4974, 0.3556], ["In", 0.494, 0.2456, 0.3561], ["In", 0.7545, 0.0084, 0.3555], ["In", 0.5022, 0.7543, 0.3551], ["In", 0.7547, 0.5042, 0.3556], ["P", 0.125, 0.125, 0.3108], ["P", 0.375, 0.375, 0.3108], ["P", 0.125, 0.625, 0.3108], ["P", 0.375, 0.875, 0.3108], ["P", 0.625, 0.125, 0.3108], ["P", 0.875, 0.375, 0.3108], ["P", 0.625, 0.625, 0.3108], ["P", 0.875, 0.875, 0.3108], ["In", 0.0, 0.0, 0.2664], ["In", 0.25, 0.25, 0.2664], ["In", 0.0, 0.5, 0.2664], ["In", 0.25, 0.75, 0.2664], ["In", 0.5, 0.0, 0.2664], ["In", 0.75, 0.25, 0.2664], ["In", 0.5, 0.5, 0.2664], ["In", 0.75, 0.75, 0.2664], ["P", 0.125, 0.375, 0.222], ["P", 0.375, 0.125, 0.222], ["P", 0.125, 0.875, 0.222], ["P", 0.375, 0.625, 0.222], ["P", 0.625, 0.375, 0.222], ["P", 0.875, 0.125, 0.222], ["P", 0.625, 0.875, 0.222], ["P", 0.875, 0.625, 0.222], ["In", 0.0, 0.25, 0.1776], ["In", 0.25, 0.0, 0.1776], ["In", 0.0, 0.75, 0.1776], ["In", 0.25, 0.5, 0.1776], ["In", 0.5, 0.25, 0.1776], ["In", 0.75, 0.0, 0.1776], ["In", 0.5, 0.75, 0.1776], ["In", 0.75, 0.5, 0.1776], ["P", 0.125, 0.125, 0.1332], ["P", 0.375, 0.375, 0.1332], ["P", 0.125, 0.625, 0.1332], ["P", 0.375, 0.875, 0.1332], ["P", 0.625, 0.125, 0.1332], ["P", 0.875, 0.375, 0.1332], ["P", 0.625, 0.625, 0.1332], ["P", 0.875, 0.875, 0.1332], ["In", 0.0052, 0.992, 0.0876], ["In", 0.2509, 0.2473, 0.0907], ["In", 0.0001, 0.4966, 0.0884], ["In", 0.2503, 0.7488, 0.0885], ["In", 0.506, 0.9945, 0.0902], ["In", 0.75, 0.2521, 0.0861], ["In", 0.5031, 0.5021, 0.0898], ["In", 0.7574, 0.7383, 0.0864], ["P", 0.129, 0.3697, 0.0456], ["P", 0.3745, 0.1171, 0.0486], ["P", 0.1223, 0.8604, 0.0398], ["P", 0.3793, 0.6275, 0.0438], ["P", 0.633, 0.3931, 0.0453], ["P", 0.8846, 0.1176, 0.042], ["P", 0.6223, 0.864, 0.0436], ["P", 0.8754, 0.6057, 0.0384], ["In", 0.0218, 0.2338, 0.9991], ["In", 0.2507, 0.9987, 0.0032], ["In", 0.0306, 0.6982, 0.9963], ["In", 0.2717, 0.4792, 0.0032], ["In", 0.4951, 0.2581, 0.0125], ["In", 0.7399, 0.998, 0.003], ["In", 0.4705, 0.7768, 0.9979], ["In", 0.7751, 0.4792, 0.9823], ["O", 0.509, 0.85, 0.5591], ["O", 0.0118, 0.8388, 0.8137], ["O", 0.6575, 0.9428, 0.6138], ["Zr", 0.8859, 0.6468, 0.6574], ["O", 0.0522, 0.5825, 0.5447], ["Si", 0.1167, 0.2849, 0.5803], ["O", 0.9656, 0.7538, 0.7409], ["O", 0.634, 0.1903, 0.6516], ["O", 0.5892, 0.9639, 0.8011], ["Si", 0.6067, 0.657, 0.923], ["Zr", 0.9158, 0.6654, 0.5575], ["O", 0.6499, 0.3051, 0.8074], ["O", 0.1443, 0.5776, 0.9705], ["Si", 0.6487, 0.6489, 0.7131], ["O", 0.5246, 0.0722, 0.5684], ["Si", 0.0608, 0.6582, 0.7327], ["O", 0.0585, 0.9597, 0.7512], ["O", 0.748, 0.3703, 0.622], ["O", 0.3555, 0.5176, 0.556], ["O", 0.4147, 0.9328, 0.4835], ["O", 0.6641, 0.6397, 0.4519], ["O", 0.9687, 0.0672, 0.8668], ["O", 0.8148, 0.5798, 0.6031], ["O", 0.2204, 0.5867, 0.6372], ["O", 0.412, 0.1924, 0.6829], ["O", 0.1029, 0.3576, 0.7243], ["O", 0.5092, 0.0523, 0.7317], ["O", 0.39, 0.4713, 0.832], ["O", 0.1322, 0.5908, 0.4678], ["Si", 0.6941, 0.2295, 0.9623], ["Zr", 0.2983, 0.0861, 0.8557], ["O", 0.0835, 0.0236, 0.594], ["O", 0.888, 0.8713, 0.8867], ["Zr", 0.3637, 0.3545, 0.5554], ["O", 0.7369, 0.1399, 0.7646], ["Zr", 0.4427, 0.647, 0.8359], ["Si", 0.3026, 0.6536, 0.7406], ["O", 0.9731, 0.034, 0.5123], ["O", 0.1928, 0.5654, 0.8889], ["O", 0.3759, 0.7052, 0.7042], ["O", 0.6469, 0.9434, 0.8776], ["O", 0.401, 0.7188, 0.6266], ["Zr", 0.1006, 0.8475, 0.5886], ["O", 0.8034, 0.6271, 0.5132], ["O", 0.4802, 0.8888, 0.6703], ["Zr", 0.545, 0.044, 0.6711], ["O", 0.3464, 0.7271, 0.8713], ["O", 0.7305, 0.1435, 0.9275], ["O", 0.3494, 0.5532, 0.9466], ["O", 0.8826, 0.4089, 0.5586], ["O", 0.5143, 0.7536, 0.9374], ["O", 0.2508, 0.3956, 0.5054], ["O", 0.16, 0.4125, 0.5868], ["Zr", 0.1327, 0.4535, 0.6492], ["O", 0.3214, 0.3688, 0.9004], ["Zr", 0.9926, 0.1033, 0.6402], ["Si", 0.9754, 0.3799, 0.9162], ["O", 0.2214, 0.2127, 0.5604], ["Zr", 0.7527, 0.2029, 0.7088], ["Si", 0.5551, 0.9081, 0.8437], ["O", 0.8087, 0.2514, 0.5063], ["O", 0.7965, 0.7914, 0.6539], ["O", 0.1579, 0.0295, 0.8187], ["O", 0.1797, 0.2249, 0.8686], ["Si", 0.3887, 0.3165, 0.6588], ["O", 0.7722, 0.6036, 0.6992], ["O", 0.5789, 0.54, 0.7346], ["O", 0.6117, 0.48, 0.4964], ["O", 0.3944, 0.1847, 0.8135], ["Si", 0.5935, 0.9534, 0.5686], ["O", 0.8514, 0.8816, 0.4668], ["Si", 0.9671, 0.8674, 0.7688], ["Si", 0.1347, 0.0585, 0.7712], ["O", 0.3663, 0.6699, 0.7826], ["O", 0.9559, 0.4588, 0.6359], ["O", 0.234, 0.7201, 0.5714], ["O", 0.801, 0.3018, 0.9789], ["O", 0.4091, 0.3075, 0.6115], ["O", 0.0714, 0.2493, 0.6241], ["Zr", 0.4816, 0.43, 0.9241], ["O", 0.6218, 0.5521, 0.9558], ["O", 0.8448, 0.1899, 0.6491], ["Zr", 0.218, 0.4253, 0.8575], ["O", 0.2584, 0.3547, 0.6662], ["O", 0.2548, 0.0851, 0.75], ["O", 0.4727, 0.4087, 0.6803], ["Si", 0.9194, 0.3177, 0.5234], ["O", 0.308, 0.7043, 0.4972], ["Zr", 0.853, 0.9189, 0.5236], ["Zr", 0.9921, 0.2359, 0.8488], ["O", 0.9089, 0.2677, 0.8988], ["O", 0.99, 0.7278, 0.6121], ["O", 0.5844, 0.3141, 0.9552], ["Zr", 0.784, 0.0309, 0.8889], ["Zr", 0.6215, 0.1752, 0.5317], ["O", 0.0525, 0.1411, 0.6947], ["Si", 0.1537, 0.4523, 0.7568], ["Si", 0.46, 0.7516, 0.6691], ["Si", 0.0274, 0.2391, 0.7282], ["O", 0.4668, 0.3365, 0.7548], ["O", 0.5341, 0.3412, 0.8791], ["O", 0.2613, 0.5182, 0.7354], ["O", 0.7833, 0.922, 0.9485], ["Si", 0.7534, 0.2159, 0.8058], ["O", 0.3578, 0.3318, 0.9748], ["O", 0.0617, 0.1785, 0.7718], ["O", 0.7546, 0.1252, 0.8417], ["O", 0.0581, 0.5505, 0.7635], ["O", 0.2076, 0.9435, 0.8869], ["O", 0.6521, 0.7662, 0.74], ["O", 0.7351, 0.1881, 0.5776], ["Si", 0.7859, 0.8803, 0.6178], ["O", 0.1817, 0.7207, 0.7383], ["O", 0.8978, 0.2731, 0.7243], ["O", 0.0031, 0.3648, 0.4884], ["O", 0.1633, 0.1337, 0.9754], ["O", 0.6966, 0.0225, 0.6982], ["O", 0.7981, 0.8189, 0.5735], ["O", 0.9919, 0.8155, 0.5386], ["O", 0.555, 0.7726, 0.8374], ["Zr", 0.6799, 0.9317, 0.7526], ["O", 0.6378, 0.1439, 0.9965], ["Si", 0.5457, 0.4096, 0.7216], ["O", 0.217, 0.932, 0.5404], ["Si", 0.7253, 0.5495, 0.484], ["O", 0.0427, 0.4025, 0.8724], ["Si", 0.2294, 0.6142, 0.9324], ["O", 0.7302, 0.7174, 0.9164], ["O", 0.3381, 0.1204, 0.9119], ["Si", 0.8335, 0.8064, 0.9267], ["O", 0.9036, 0.4772, 0.9371], ["O", 0.9371, 0.7511, 0.9494], ["O", 0.8854, 0.9737, 0.6228], ["O", 0.4278, 0.9537, 0.8598], ["O", 0.036, 0.6048, 0.6883], ["O", 0.4986, 0.2854, 0.5302], ["O", 0.8107, 0.4588, 0.4617], ["O", 0.5766, 0.6823, 0.673], ["O", 0.2271, 0.7507, 0.9363], ["O", 0.0771, 0.3245, 0.9456], ["Zr", 0.3637, 0.8427, 0.5269], ["Zr", 0.2438, 0.2417, 0.9345], ["O", 0.6905, 0.9824, 0.534], ["O", 0.6227, 0.145, 0.4712], ["O", 0.1989, 0.8161, 0.6362], ["Si", 0.7349, 0.2326, 0.6221], ["Si", 0.2669, 0.705, 0.6197], ["Zr", 0.3434, 0.8528, 0.9104], ["Zr", 0.0488, 0.9235, 0.8622], ["Zr", 0.1326, 0.0776, 0.5337], ["Si", 0.8504, 0.4456, 0.6045], ["O", 0.8405, 0.9179, 0.7683], ["O", 0.5429, 0.5811, 0.8878], ["O", 0.0139, 0.2394, 0.5497], ["O", 0.1438, 0.1292, 0.476], ["Zr", 0.2134, 0.5673, 0.526], ["O", 0.3708, 0.9059, 0.9701], ["O", 0.8766, 0.2792, 0.8093], ["O", 0.1815, 0.3912, 0.7985], ["Zr", 0.4004, 0.1666, 0.7461], ["Zr", 0.4908, 0.3304, 0.823], ["O", 0.6598, 0.3359, 0.7164]]}, "definitions": "The barrier for holes is the channel's valence edge less the insulator's, and that for electrons is the insulator's conduction edge less the channel's. By our own rule, the glass's valence edge passes over one filled level for every 20 anions, which in oxides usually puts it 0.2 to 0.7 eV under the highest, and with nitrogen can put it further. Its conduction edge passes over up to as many empty levels that are spread over fewer than ten atoms.", "run_times": ["r²SCAN and HSE06 on the channel's crystal in our DFT code (8 atoms): 28 s on 16 vCPUs (AMD EPYC).", "melt, quench and vibrations of the glass with PET-MAD, 6 runs (108 atoms): 3,154 to 3,234 s each on 4 vCPUs (AMD EPYC).", "r²SCAN relaxation of the glass in our DFT code, 6 runs (108 atoms): 109 to 678 s each on 16 vCPUs (AMD EPYC, Intel Xeon).", "levels of the glass in our DFT code, once with HSE06 and twice with dielectric-dependent PBE0, 6 runs (108 atoms): 219 to 726 s each on 16 vCPUs (AMD EPYC, Intel Xeon).", "melt and quench of the insulator on the channel with PET-MAD, 10 runs (250 atoms): 702 to 1,395 s each on 16 vCPUs (AMD EPYC, Intel Xeon).", "r²SCAN relaxation of the stack in our DFT code, 10 runs (250 atoms): 202 to 518 s each on 16 vCPUs (AMD EPYC, Intel Xeon)."]}